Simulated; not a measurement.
{"formula": "RbSrRuO3", "space_group": "C2/m", "property": "magnetocrystalline anisotropy and orbital moments", "method": {"name": "r²SCAN with spin–orbit coupling, in the projected form, by second variation, and then self-consistently", "program": "dft", "known_error": "Our tests hardly cover such a crystal, and so don't give its error. r²SCAN has no unique form for spins that can tilt. On 60 random magnets with small cells, in the DFT code but with older PAW data and coarser k-meshes, the spin–orbit part in its multicollinear form, which we trust less, differed from the projected form's by a median of 21%, and had the other sign for 6."}, "notes": ["These values belong to the calculated collinear order, which may well not be the real one, and another order would have others.", "With 4d and 5d ions we have set three insulators against measurements, whose sizes are uncertain by a factor of two or three. For SrRu₂O₆ and NaOsO₃ r²SCAN gave the measured easy axis, but a smaller size, by up to about five times, or fifteen with canting left out. For (NH₄)₂ReF₆, with rubidium standing in for its ammonium, it gave about twice the size that a powder's susceptibility suggests, and the other sign.", "The anisotropy is for 0 K, and includes the dipolar energy. We haven't tested the orbital moments against measurements.", "An element's sites are numbered as they come in the structure.", "The remaining notes are on the crystal's structure and ground state.", "r²SCAN can choose the wrong magnetic order, or give one to a crystal that really has none."], "caution": "Some of these results are doubtful; see the notes after them.", "values": {"anisotropy_constant_MJ_per_m3": 0.78, "anisotropy_energy_meV_per_magnetic_atom": 0.5, "easy_axis": "[0.02 0.01 1]", "hard_axis": "[−0.07 1 −0.03]", "direction_is_clear_of_the_known_error": null, "orbital_moments_μB": {"spins along [0.02 0.01 1]": {"Ru": -0.028, "O2": 0.007, "O3": 0.009}, "spins along [1 0.77 0.41]": {"Ru": 0.102, "O2": -0.002, "O3": -0.003}}}, "structure": {"cell": {"a": 13.657, "b": 3.88, "c": 8.086, "beta": 105.87}, "sites": [["Rb", "4i", 0.1456, 0, 0.065], ["Sr", "4i", 0.1562, 0, 0.5792], ["Ru", "4i", 0.4946, 0, 0.7147], ["O", "4i", 0.0058, 0, 0.2893], ["O", "4i", 0.3449, 0, 0.6336], ["O", "4i", 0.3585, 0, 0.2217]], "relaxed_in": "r²SCAN", "starting_structure": "a calculated one from the Alexandria database"}, "ground_state": {"method": "r²SCAN", "program": "dft", "energy_above_hull_meV_per_atom": 11, "magnetic_order": "antiferromagnetic"}, "notes_on_the_results": {"notes": ["In the calculated order, spins are opposed in all of the Ru–Ru pairs at 3.52 Å and in all at 3.88 Å. The real crystal's pattern can be another.", "These values may be far off, even in sign, since it is an insulator whose Ru has 4 of one spin's d orbitals, and 1 of the other's, over 80% full.", "Spin–orbit coupling is added to the collinear state by second variation, and then self-consistently. In r²SCAN the spin moments within atomic spheres are Ru ±1.49, O2 ±0.16, O3 ±0.20 μB. Without spin–orbit coupling, and on a rough k-mesh, the gap is about 1.0 eV. With the coupling, the narrowest in the self-consistent runs is 0.95 eV.", "The easiest direction comes out as [0.02 0.01 1]. Spins along [1 0.77 0.41] cost 0.50 meV per magnetic atom more, and along [−0.07 1 −0.03], the hardest, 0.52. The barrier between the first two is K = 0.78 MJ/m³. The order has less symmetry than the crystal, and this is for the domain whose spins are reversed by the shortest step along [110] and kept by that along [1 −1 0].", "In meV per magnetic atom, the energy along [1 0.77 0.41] less that along [0.02 0.01 1] is made of +0.53 from spin–orbit coupling in second variation, −0.02 from making it self-consistent and −0.02 from the dipolar fields between the atoms (without a sample's shape). Half the change in each element's spin–orbit energy is Rb −0.02, Sr −0.04, Ru +0.68, O +0.10. That splits what two elements cause together equally between them, and would add up to the first part if second order were exact. Here the shares add up to +0.73, which is far from it, so they are at best a rough guide to which element causes the anisotropy.", "Orbital moments are means over a site's atoms, projected on orthogonalised (Löwdin) atomic orbitals, in second variation, and positive where parallel to the atom's spin.", "The dipolar part is summed over the spin density of the run without spin–orbit coupling. It leaves out each atom's field on itself, taking an atom to be all the points that lie nearest to it. With touching spheres as the atoms, it would be −0.01 meV per magnetic atom, in place of −0.02.", "In its projected form, r²SCAN sees the spin density only along the direction that is being tested, so a tilt of the spins away from that direction has no exchange field.", "The finest k-mesh has 288 points, with a smearing of 0.05 eV. The directions are compared by their free energies at that smearing. The PAW data and the cutoff, of 594 eV, are the defaults of the DFT code.", "The remaining notes are on the crystal's structure and ground state.", "The crystal's relaxation moved far from the starting structure.", "Without a U, the gap in r²SCAN of a compound with moments on an open d shell can be several times too narrow.", "The ground state leaves out spin–orbit coupling, which is strong on Ru, and can change or remove the moments, and with them the order and any gap."]}, "run_times": {"this_property": ["r²SCAN single point (24 atoms, 36 k-points, spin-polarised): 26 s on 16 vCPUs (Intel Xeon).", "NumPy and SciPy, dipolar sum over the spin density: 13 s on 16 vCPUs (Intel Xeon).", "r²SCAN single point with force-theorem magnetic anisotropy, continued from the converged state (24 atoms, 36 k-points, 288-point k-mesh for the non-self-consistent bands, spin-polarised): 6.9 min on 16 vCPUs (Intel Xeon).", "r²SCAN+SOC single point, 6 runs (24 atoms, 288 k-points, non-collinear): 7.7 to 12 min each on 16 vCPUs (Intel Xeon), summing to 58 min.", "Together these used 17 vCPU-hours."]}}